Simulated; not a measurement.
{"formula": "C9H24CoNP2S", "space_group": "P-1", "property": "spin–orbit splittings at the band edges", "method": {"name": "r²SCAN with spin–orbit coupling", "program": "dft", "known_error": "In our tests on 11 semiconductors with no atom heavier than tellurium, r²SCAN's split-off energies were typically 5% under the measured ones (in Carrier and Wei, arXiv:cond-mat/0403409), while its gaps are usually too narrow, and its spin splittings have had only one test against measurement (Sakano et al., arXiv:1205.3005)."}, "notes": ["The bands, and so the gap, were made self-consistent with spin–orbit coupling, with no atom moved.", "The crystal has an inversion, which with time reversal keeps every level twofold, so no band's spins are split.", "Coordinates of k are in the reciprocal axes of the conventional cell.", "The remaining notes are on the crystal's structure and ground state.", "In a crystal of molecules, the gap in r²SCAN+rVV10 was typically 35 to 45% narrower than by G₀W₀ in our tests."], "values": {"r²SCAN_gap_without_the_coupling_eV": 2.71, "r²SCAN_gap_with_the_coupling_eV": 2.7, "valence_top_at": "zone-boundary point k = (0.5, −0.5, 0)", "conduction_bottom_at": "zone-boundary point k = (0, 0, 0.5)", "valence_spin_splitting_meV": 0, "valence_spin_splitting_coefficient_α_eV_Å": 0, "conduction_spin_splitting_meV": 0, "conduction_spin_splitting_coefficient_α_eV_Å": 0}, "structure": {"cell": {"a": 8.132, "b": 8.436, "c": 11.076, "alpha": 102.88, "beta": 101.53, "gamma": 105.92}, "sites": [["N", "2i", 0.1861, 0.4753, 0.0423], ["H", "2i", 0.0627, 0.9384, 0.8355], ["H", "2i", 0.0719, 0.4878, 0.6133], ["H", "2i", 0.1044, 0.1456, 0.0924], ["H", "2i", 0.0989, 0.8156, 0.945], ["H", "2i", 0.0974, 0.1943, 0.4099], ["H", "2i", 0.1719, 0.7157, 0.6594], ["H", "2i", 0.2029, 0.5981, 0.7726], ["H", "2i", 0.2139, 0.685, 0.4512], ["H", "2i", 0.2428, 0.4107, 0.4854], ["H", "2i", 0.2188, 0.0129, 0.6859], ["H", "2i", 0.2564, 0.2287, 0.6831], ["H", "2i", 0.3055, 0.2672, 0.3766], ["H", "2i", 0.3103, 1.0011, 0.1609], ["H", "2i", 0.326, 0.0886, 0.575], ["H", "2i", 0.3766, 0.8552, 0.433], ["H", "2i", 0.3677, 0.1062, 0.9421], ["H", "2i", 0.3877, 0.3374, 0.2003], ["H", "2i", 0.4083, 0.7568, 0.9801], ["H", "2i", 0.419, 0.0616, 0.3274], ["H", "2i", 0.4327, 0.6786, 0.4671], ["H", "2i", 0.4294, 0.3317, 0.9633], ["H", "2i", 0.4544, 0.4827, 0.8109], ["H", "2i", 0.4559, 0.8861, 0.7807], ["H", "2i", 0.4786, 0.4944, 0.6572], ["Co", "2i", 0.2646, 0.5917, 0.2239], ["C", "2i", 0.0014, 0.8291, 0.8679], ["C", "2i", 0.0964, 0.3905, 0.9389], ["C", "2i", 0.1085, 0.6068, 0.6914], ["C", "2i", 0.1932, 0.3039, 0.3966], ["C", "2i", 0.3116, 0.124, 0.6722], ["C", "2i", 0.3285, 0.7143, 0.4119], ["C", "2i", 0.433, 0.0168, 0.2309], ["C", "2i", 0.4491, 0.4774, 0.2419], ["C", "2i", 0.4729, 0.2197, 0.9429], ["P", "2i", 0.0901, 0.3713, 0.2642], ["P", "2i", 0.4722, 0.8111, 0.2103], ["S", "2i", 0.0415, 0.7273, 0.2027]], "relaxed_in": "r²SCAN+rVV10", "starting_structure": "a measured one from the Crystallography Open Database"}, "ground_state": {"method": "r²SCAN+rVV10", "program": "dft", "energy_above_hull_meV_per_atom": 123, "magnetic_order": "none"}, "notes_on_the_results": {"notes": ["Without the coupling, neither edge is a threefold level that lies clear of the other bands, so no split-off energy is given.", "The remaining notes are on the crystal's structure and ground state.", "Its volume ends 5% smaller than in the measured structure from which it began. The calculation leaves out thermal and zero-point expansion."]}, "run_times": {"this_property": ["r²SCAN single point, 2 runs (76 atoms): 20 s (18 k-points) and 35 s (60 k-points) on 16 vCPUs (Intel Xeon).", "r²SCAN single point with band energies, 2 runs (76 atoms, 18 k-points): 27 s (bands at 22 k-points) and 47 s (bands at 98 k-points) on 16 vCPUs (Intel Xeon).", "r²SCAN+SOC single point with band energies (76 atoms, 18 k-points, with a search for the band edges over many further k-points): 36 s on 16 vCPUs (Intel Xeon).", "Together these used 44 vCPU-minutes."]}}